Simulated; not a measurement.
{"formula": "LiAg2PaS4", "space_group": "P2/m", "property": "spin–orbit splittings at the band edges", "method": {"name": "r²SCAN with spin–orbit coupling", "program": "dft", "known_error": "In our tests on 11 semiconductors with no atom heavier than tellurium, r²SCAN's split-off energies were typically 5% under the measured ones (in Carrier and Wei, arXiv:cond-mat/0403409), while its gaps are usually too narrow, and its spin splittings have had only one test against measurement (Sakano et al., arXiv:1205.3005)."}, "notes": ["The bands, and so the gap, were made self-consistent with spin–orbit coupling, with no atom moved.", "The crystal has an inversion, which with time reversal keeps every level twofold, so no band's spins are split.", "Coordinates of k are in the reciprocal axes of the conventional cell.", "The remaining notes are on the crystal's structure and ground state.", "Few compounds of Pa have been made, so a missing competing phase is likelier than usual.", "r²SCAN puts Cu's and Ag's filled d levels too high, so such a compound's gap is typically 0.6 to 1.1 eV too narrow, and can close.", "With spin–orbit coupling a gap in r²SCAN is usually too narrow, so it needn't be nearer the real one than the gap without."], "structure": {"cell": {"a": 6.327, "b": 4.078, "c": 6.548, "beta": 106.85}, "sites": [["Li", "1a", 0, 0, 0], ["Ag", "1e", 0.5, 0.5, 0], ["Ag", "1g", 0.5, 0, 0.5], ["Pa", "1f", 0, 0.5, 0.5], ["S", "2m", 0.2266, 0, 0.7367], ["S", "2n", 0.2404, 0.5, 0.2432]], "relaxed_in": "r²SCAN", "starting_structure": "a calculated one from the Alexandria database"}, "values": {"r²SCAN_gap_without_the_coupling_eV": 0.75, "r²SCAN_gap_with_the_coupling_eV": 0.54, "valence_top_at": "zone-boundary point k = (0.5, 0.5, −0.5)", "conduction_bottom_at": "zone-boundary point k = (0.5, 0.5, −0.5)", "valence_spin_splitting_meV": 0, "valence_spin_splitting_coefficient_α_eV_Å": 0, "conduction_spin_splitting_meV": 0, "conduction_spin_splitting_coefficient_α_eV_Å": 0}, "ground_state": {"method": "r²SCAN", "program": "dft", "energy_above_hull_meV_per_atom": 22, "magnetic_order": "none"}, "notes_on_the_results": {"notes": ["Without the coupling, the conduction edge at the zone-boundary point k = (0.5, 0.5, −0.5) has three levels within 357 meV. With it, the second pair of levels there lies 487 meV higher than the first, and the third 679 meV higher. The closest fit to one threefold level has a split-off energy of 530 meV. That doesn't count as a value, since they may be unrelated f levels of Pa.", "Without the coupling, the valence edge isn't a threefold level that lies clear of the other bands, so it gets no split-off energy."]}, "run_times": {"this_property": ["r²SCAN+SOC single point with band energies (8 atoms, 96 k-points, with a search for the band edges over many further k-points): 13 s on 16 vCPUs (Intel Xeon)."]}}